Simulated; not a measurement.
{"formula": "TiCuGaGe", "space_group": "P4/nmm", "property": "plasma frequency and Fermi velocity", "method": {"name": "r²SCAN", "program": "The DFT code and BoltzTraP2 26.3.1", "known_error": "In our tests on 28 metals, its plasma frequencies missed the measured ones by 13% in the median and were mostly too high, most of all in the magnets Fe and FeSn, at 1.7 and 2.6 times the measured."}, "notes": ["BoltzTraP2 interpolated the bands from 2736 irreducible k-points. The sums over the Fermi surface are at 300 K, without spin–orbit coupling. The plasma frequency is Drude's, unscreened. All electrons are taken to have one mean free path λ, which isn't calculated. Correlations that make electrons heavier are left out."], "structure": {"origin_choice": 2, "cell": {"a": 3.693, "c": 8.653}, "sites": [["Ti", "2c", 0.25, 0.25, 0.2505], ["Cu", "2a", 0.75, 0.25, 0], ["Ga", "2b", 0.75, 0.25, 0.5], ["Ge", "2c", 0.25, 0.25, 0.8022]], "relaxed_in": "r²SCAN", "starting_structure": "a calculated one from the Alexandria database"}, "values": {"plasma_frequency_eV": 4.8, "rms_fermi_velocity_1e5_m_per_s": 5.0, "resistivity_times_mean_free_path_1e-16_ohm_m2": 11.2, "lowest_plasma_frequency_eV": 4.42, "highest_plasma_frequency_eV": 4.98, "resistivity_times_mean_free_path_along_best_axis_1e-16_ohm_m2": 10.7, "resistivity_times_mean_free_path_along_worst_axis_1e-16_ohm_m2": 12.4}, "ground_state": {"method": "r²SCAN", "program": "dft", "energy_above_hull_meV_per_atom": 50, "magnetic_order": "none"}, "notes_on_the_results": {"notes": ["The plasma frequency is 4.98 eV in the ab plane and 4.42 along c, with a root mean square of 4.80. On their own k-mesh, these sums have 0.52 states per eV and atom at the Fermi level.", "The resistivity times λ is 10.7 × 10⁻¹⁶ Ω m² in the ab plane and 12.4 along c, with a harmonic mean of 11.2."]}, "run_times": {"this_property": ["r²SCAN single point with band energies, 2 runs (8 atoms, 384 k-points): 9 s (bands at 72 k-points) and 11 s (bands at 168 k-points) on 4 vCPUs (Intel Xeon).", "r²SCAN single point with band energies, 8 runs (8 atoms, 384 k-points): from 7 s to 19 s (both of those: bands at 320 k-points) on 16 vCPUs (Intel Xeon), summing to 1.7 min.", "BoltzTraP2, band interpolation and Boltzmann transport, 5 runs (8 atoms): from 4 s (4 bands, 72 irreducible k-points) to 52 s (5 bands, 2,736 irreducible k-points) on 4 vCPUs (AMD EPYC), summing to 73 s.", "Together these used 33 vCPU-minutes."]}}